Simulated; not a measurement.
{"formula": "K2TlRuCl6", "space_group": "P-1", "property": "refractive index and optical absorption", "method": {"name": "r²SCAN+rVV10 by independent particles, moved to HSE06's gap, without excitons, local fields, phonons or spin–orbit coupling", "program": "dft", "known_error": "We have no test on magnets, and in our tests on 54 other crystals with direct gaps over 1.2 eV, it missed the refractive index measured below the gap by 3% on average."}, "notes": ["Spin–orbit coupling, which is left out, may change the gap and this spectrum.", "The onsets share the error of HSE06's gap. In our one test on a magnet of a 4d or 5d metal HSE06's gap was about 2 eV wider than the measured one, and in 44 magnetic insulators of 3d metals it missed by 0.7 eV on average.", "The remaining notes are on the crystal's structure and ground state.", "Without a U, the gap in r²SCAN+rVV10 of a compound with moments on an open d shell can be several times too narrow.", "The magnetic orders were compared without spin–orbit coupling, which is strong on Ru, and can change which is lowest.", "r²SCAN+rVV10 can choose the wrong magnetic order, or give one to a crystal that really has none."], "caution": "Some of these results are doubtful; see the notes after them.", "values": {"refractive_index_at_long_wavelengths": 1.92, "electronic_permittivity": 3.69, "refractive_index_at_589_nm": 2.04, "refractive_index_at_589_nm_by_polarisation": {"at 32° from b": 1.98, "at 45° from c": 2.07, "at 44° from a": 2.07}, "birefringence_at_long_wavelengths": 0.064, "birefringence_at_589_nm": 0.088, "abbe_number": null, "onset_of_direct_absorption_at_1_per_μm_eV": 2.13, "onset_above_band_gap_eV": 0.17, "onset_of_direct_absorption_at_10_per_μm_eV": 3.09, "direct_absorption_at_589_nm_per_μm": 0.89, "efficiency_of_an_ideal_solar_cell_0.5_μm_thick_by_direct_absorption_percent": 11.2}, "structure": {"cell": {"a": 6.794, "b": 7.039, "c": 7.55, "alpha": 63.88, "beta": 63.53, "gamma": 64.48}, "sites": [["K", "2i", 0.2664, 0.2269, 0.2732], ["Tl", "1a", 0, 0, 0], ["Ru", "1h", 0.5, 0.5, 0.5], ["Cl", "2i", 0.1774, 0.372, 0.6518], ["Cl", "2i", 0.2758, 0.7941, 0.6526], ["Cl", "2i", 0.3922, 0.7276, 0.1947]], "relaxed_in": "r²SCAN+rVV10", "starting_structure": "a calculated one from the Alexandria database"}, "ground_state": {"method": "r²SCAN+rVV10", "program": "dft", "energy_above_hull_meV_per_atom": 47, "magnetic_order": "antiferromagnetic"}, "notes_on_the_results": {"notes": ["Every transition is moved up by 1.44 eV, which makes the least direct gap 2.03 eV, as in HSE06. The band gap in HSE06 is 1.96 eV, and without phonons nothing is absorbed between the two.", "The transition across r²SCAN+rVV10's least direct gap is forbidden or nearly so: its Kane energy 2|p|²/m is under 0.01 eV. No transition at that point up to 3.0 eV higher has a mean Kane energy of 1 eV.", "Some polarisation reaches 1 per μm at 2.04 eV, but from 2.65 to 2.99 eV none does, and only at 3.32 eV do they all. The first polarisation lies at 56° from b and the last at 40° from b, 57° apart. In between, the strongest absorption falls back to 0.00 per μm, at 2.88 eV.", "Up to 9 eV, the mean ε₂, smoothed by 0.1 eV, has peaks of 1.5 at 3.2 eV, 2.6 at 4.7 eV, 3.4 at 6.0 eV and 3.9 at 7.6 eV.", "Light of 589 nm lies above the direct gap, so the index there is the real part of a complex one, which we haven't tested and which can change fast with the wavelength. The mean index rises by 0.0381 from 656 to 486 nm, for an Abbe number of 27.3, which doesn't count, since the crystal absorbs at or near those wavelengths.", "Sunlight (AM1.5G) offers 15.5 mA/cm² above the band gap of 1.96 eV, of which a film 500 nm thick on a mirror, with no reflection at its front, absorbs 7.4 by direct transitions. With only the radiative loss of a perfect absorber with that gap, a film's efficiency would be 11.2%. That is as uncertain as the absorption near the edge.", "The shift exceeds the gap that it corrects, so the strength of the absorption near the edge is uncertain. Where that absorption is strong, the index is uncertain too, even at long wavelengths. In a magnet one shift for all transitions is crude, and those within an ion's own shell, which colour many such crystals, are missing. With Tl, spin–orbit coupling could lower the edge by anything from almost nothing to about 1.2 eV, and no value from this spectrum is corrected for that. If p, d or f levels of Tl form a band edge, spin–orbit coupling mixes them, which can brighten a weak or forbidden transition, though not one that parity forbids, and can shrink the spread between polarisations.", "A weaker band lies below the main absorption, and the onset at 1 per μm may be either's.", "The remaining notes are on the crystal's structure and ground state.", "The crystal's relaxation began in space group R-3 with 10 atoms in the primitive cell, and didn't keep that symmetry."]}, "run_times": {"this_property": ["HSE06 single point with band energies (20 atoms, 18 k-points, bands at 7 k-points, spin-polarised): 79 s on 32 vCPUs (Intel Xeon).", "r²SCAN+rVV10 single point with independent-particle optics (20 atoms, 108 k-points, 198 bands, k·p interpolation between the k-points, spin-polarised): 3.6 min on 16 vCPUs (Intel Xeon).", "r²SCAN+rVV10 single point with independent-particle optics (20 atoms, 108 k-points, 1 k-point for the optics, 41 empty bands, spin-polarised): 2.0 min on 16 vCPUs (Intel Xeon).", "Together these used 2.2 vCPU-hours."]}}